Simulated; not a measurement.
{"formula": "C24H20O10S2", "space_group": "P-1", "property": "orbital make-up of the electronic states", "method": {"name": "r²SCAN+rVV10, with Löwdin's projections of the states", "program": "our DFT code", "known_error": "In our tests on 61 crystals, our DFT code and VASP agreed within 0.05 eV on a centre and 1 point on a share nine times in ten, but another choice of orbitals often changes a share by 10 to 60% of itself, and typically moves a centre by 0.1 eV, or by 0.3 for an early metal's d and 0.7 for a metal's p."}, "notes": ["Our DFT code projects the states on free atoms' orbitals, made orthogonal by Löwdin's method, and our own script averages over energy, so counts and shares are approximate.", "A shell's centre is the mean energy of the middle 80% of its filled states, over all its element's atoms, and its marks are the means around their 10% and 90% points. Its count includes its share of the bonds, so a formally empty shell has one too.", "Energies are from the valence-band top, and states are counted down to −12 eV. A shell may have gaps between its marks, so its centre is a mean and needn't be a level. Weight in a distant band can pull a mark far out, and the centre too.", "The shares of the highest filled and the lowest empty state are means over any states that are degenerate with them. Those within 0.3 eV can differ, since a flatter band nearby can outweigh that state.", "The rest of the states lies in shells that aren't named, such as most elements' outer s, or in no orbital, as between the atoms.", "The remaining notes are on the crystal's structure and ground state.", "In a crystal of molecules, the gap in r²SCAN+rVV10 was typically 35 to 45% narrower than by G₀W₀ in our tests."], "caution": "Some of these results are doubtful; see the notes after them.", "values": {"filled_shells": {"C 2p": {"electrons_per_atom": 2.7, "centre_eV": -4.95, "lower_mark_eV": -9.6, "upper_mark_eV": -1.2}, "H 1s": {"electrons_per_atom": 0.6, "centre_eV": -5.84, "lower_mark_eV": -10.0, "upper_mark_eV": -3.3}, "O 2p": {"electrons_per_atom": 4.7, "centre_eV": -3.69, "lower_mark_eV": -8.0, "upper_mark_eV": -1.0}, "S 3p": {"electrons_per_atom": 1.5, "centre_eV": -6.68, "lower_mark_eV": -10.5, "upper_mark_eV": -4.3}}, "shares_within_0.3_eV_of_the_valence_band_top_percent": {"C 2p": 85, "O 2p": 14, "the rest": 1}, "shares_within_0.3_eV_of_the_conduction_band_bottom_percent": {"C 2p": 88, "O 2p": 8, "the rest": 3}, "shares_of_the_highest_filled_state_percent": {"C 2p": 88, "O 2p": 11, "the rest": 1}, "shares_of_the_lowest_empty_state_percent": {"C 2p": 86, "O 2p": 10, "the rest": 4}}, "structure": {"cell": {"a": 7.006, "b": 8.063, "c": 9.944, "alpha": 104.14, "beta": 104.56, "gamma": 90.2}, "sites": [["C", "2i", 0.0067, 0.0531, 0.4528], ["C", "2i", 0.1348, 0.8245, 0.5688], ["C", "2i", 0.1642, 0.0299, 0.3848], ["C", "2i", 0.1995, 0.2983, 0.8026], ["C", "2i", 0.2607, 0.3981, 0.7235], ["C", "2i", 0.2835, 0.8064, 0.5005], ["C", "2i", 0.2988, 0.9103, 0.4085], ["C", "2i", 0.3107, 0.2305, 0.9105], ["C", "2i", 0.337, 0.6799, 0.077], ["C", "2i", 0.3713, 0.5828, 0.1781], ["C", "2i", 0.4537, 0.4518, 0.7345], ["C", "2i", 0.4852, 0.7581, 0.0306], ["H", "2i", 0.0414, 0.2699, 0.7789], ["H", "2i", 0.1252, 0.7459, 0.641], ["H", "2i", 0.1229, 0.7695, 0.9486], ["H", "2i", 0.1452, 0.438, 0.6447], ["H", "2i", 0.2266, 0.1562, 0.9565], ["H", "2i", 0.2372, 0.527, 0.1904], ["H", "2i", 0.3922, 0.7133, 0.518], ["H", "2i", 0.4176, 0.898, 0.3562], ["H", "2i", 0.4743, 0.5313, 0.6649], ["H", "2i", 0.4878, 0.1401, 0.1228], ["O", "2i", -0.0001, 0.1158, 0.1518], ["O", "2i", 0.1499, 0.694, 0.017], ["O", "2i", 0.2248, 0.3315, 0.3429], ["O", "2i", 0.3538, 0.0821, 0.2066], ["O", "2i", 0.4091, 0.8236, 0.9214], ["S", "2i", 0.1874, 0.1523, 0.2629]], "relaxed_in": "r²SCAN+rVV10", "starting_structure": "a measured one from the Crystallography Open Database"}, "ground_state": {"method": "r²SCAN+rVV10", "program": "our DFT code", "energy_above_hull_meV_per_atom": 244, "magnetic_order": "none"}, "notes_on_the_results": {"notes": ["What a shell has below the lowest energy that is counted, as in the 2s bands of N, O and F, is left out, so its count can be short. That limit may run through a band here, so the marks and centres of S 3p may depend on it."]}, "run_times": {"this_property": ["Our DFT code, r²SCAN+rVV10 single point with density of states (56 atoms, 48 k-points, 336-point k-mesh for the density of states): 3.4 min on 16 vCPUs (Intel Xeon)."]}}